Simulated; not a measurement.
{"material": "amorphous SiO₂/largely crystalline HfO₂ with an oxide layer of 50% Mo and 50% Tm", "family": "dipole layers between amorphous silica and largely crystalline hafnia", "design": {"dopant": "Mo", "codopant": "Tm", "share": 50}, "added_cations_1e14_per_cm2": {"Mo": 3.63, "Tm": 3.63}, "method": "Learned potentials made this structure. NEP89 quenched the two films, and PET-MAD relaxed them, and then, with every mass set to 25 u, melted the middle of the stack at 5000 K, held it at 3200 K for 4.5 ps, cooled it to 1400 K in 9 ps and then to 100 K, and relaxed it. r²SCAN in our DFT code at 500 eV (PAW, Γ point, dipole correction) then relaxed it for up to 12 steps, towards 0.12 eV/Å. Atoms tagged 0 stayed where the potentials put them, and those tagged 2 moved as one body. The undoped stacks' and crystalline oxides' values were calculated beforehand in our DFT code, with the same PAW files. A threshold shift is the vacuum step of a blank, which is the same stack with a layer of HfO₂, less this stack's. The learned potential is poor for open 4f shells, so it melted Lu in place of Tm, and only the DFT relaxation tells the two apart. There Tm is trivalent, with its 4f electrons held in the core, so their levels are left out of the gap.", "check_against_measurements": "This method missed its check: for six elements, differences between mean shifts were 0.32 V off, where 0.25 was allowed and predicting no change gives 0.44. That supports a large change's direction, and not its size. The other quantities are unchecked. No measured shift was compared for Mo. No measured shift was compared for Tm.", "limits": "There is no silicon channel, gate metal or fixed charge, and the layer was put at the interface by hand. The potentials have no explicit long-range electrostatics. PET-MAD's energies favour large dipoles more than r²SCAN's do, so it probably exaggerates differences between layers. The slab's free faces can set its gap. The melt's height is fixed by an assumed volume for each oxide, which the added thickness mostly repeats.", "note": "This is one small glass. Its step scatters from glass to glass by 0.6 to 1.2 V, depending on the layer, so only the mean of many is a prediction. A state's shares are as our DFT code divides it among the atoms, and another division would give other shares.", "caution": "Some of these results are doubtful; see the notes after them.", "zero_of_the_shifts": "The blank only adds HfO₂ to HfO₂, which should shift nothing, yet its vacuum step lies 0.26 ± 0.05 V from that of the stack with no layer, for an unknown cause. So the zero of these shifts is unsure by about that much, and those from the blank were mostly more negative than the measured ones. This layer's mean shift is negative from the blank and positive from the stack with no layer, so the calculation doesn't show which way it moves a threshold.", "threshold_shift_of_all_cells_V": {"mean": -0.023, "standard_error": 0.073, "cells": 126, "mean_from_the_stack_with_no_layer": 0.239}, "r2SCAN": {"vacuum_step_hafnia_less_silica_eV": -2.076, "slab_gap_eV": 1.598, "highest_filled_state_shares": {"O": 0.95, "Si": 0.04, "Hf": 0.0, "Mo": 0.0, "Tm": 0.01}, "lowest_empty_state_shares": {"O": 0.39, "Si": 0.01, "Hf": 0.03, "Mo": 0.57, "Tm": 0.0}, "threshold_shift_V": 0.648, "largest_force_left_eV_per_angstrom": 0.079, "dopants": {"Mo": {"effective_coordination_number": 4.12, "oxygen_bond_angstrom": 1.796, "share_of_its_oxygens_on_Si": 0.11, "share_of_its_oxygens_on_Hf": 0.61}, "Tm": {"effective_coordination_number": 5.42, "oxygen_bond_angstrom": 2.194, "share_of_its_oxygens_on_Si": 0.55, "share_of_its_oxygens_on_Hf": 0.3}}, "Si_O_Si_bridges": 40, "oxygens_on_one_Si": 15, "O_O_bonds": 0}, "structure_from_the_learned_potentials": {"cell_angstrom": [10.5, 10.5, 30.0], "elements": "O Si Si Si O O O Si O O O Si Si O Si O Si Si Si O Si O O Si O O O Si Si O O O O O Si O O Si O O Si O O O O Si O O Si O O O O Si O Si O O O Si Si O O Si O O O O O O O O O O O O O O O Hf O O O Hf O O O Hf O O Hf O Hf O O O O Hf O O O Hf O O Hf O O Hf Hf Hf O O O Hf O Hf O O O O O Hf Hf Hf Hf O O O Hf Hf O O Hf O O O Hf Hf Hf O Hf O O O O O O O Mo Mo Tm O O O O O O Tm O O O Mo Tm O O Tm O O Mo O", "tags": "00111100000110111001000110100110001110100111110011010100111110001101111012212111111212121221211121122221122121122121221212122111122212221121222111111111111111111111111111", "positions_angstrom": [[3.377, 3.662, 5.951], [4.443, 4.417, 6.935], [7.38, 6.85, 8.991], [4.56, 4.8, 12.564], [3.12, 9.966, 19.606], [1.611, 7.048, 12.396], [4.053, 10.207, 8.399], [3.452, 9.07, 7.396], [10.32, 10.194, 5.764], [0.429, 7.787, 7.048], [9.6, 4.135, 7.262], [1.084, 0.144, 13.089], [3.932, 9.858, 10.062], [0.727, 4.237, 5.307], [8.571, 4.508, 10.622], [2.264, 9.368, 17.055], [1.592, 8.214, 11.214], [1.226, 7.245, 8.396], [0.24, 4.218, 8.381], [4.805, 0.151, 14.556], [5.361, 7.169, 6.879], [0.87, 9.965, 8.219], [9.397, 2.346, 5.274], [7.995, 9.691, 10.166], [0.744, 1.534, 9.897], [4.699, 8.564, 6.492], [7.144, 0.611, 9.865], [9.644, 3.925, 5.675], [10.428, 0.563, 8.894], [3.057, 8.598, 10.672], [9.445, 10.287, 9.825], [4.219, 6.012, 6.812], [7.773, 5.666, 7.906], [6.551, 6.678, 5.887], [2.037, 1.746, 10.807], [7.693, 3.17, 10.419], [9.953, 4.162, 9.803], [0.819, 9.331, 6.719], [4.339, 4.986, 10.969], [2.749, 7.837, 8.234], [1.814, 3.294, 6.154], [7.997, 8.341, 9.2], [1.697, 1.592, 12.409], [10.133, 0.623, 13.523], [8.856, 4.669, 12.217], [4.841, 7.01, 14.581], [6.019, 4.172, 6.542], [0.948, 5.666, 8.492], [6.748, 1.904, 10.782], [3.16, 0.656, 10.59], [9.992, 1.498, 7.641], [0.953, 9.511, 11.939], [1.41, 1.772, 5.743], [4.15, 3.638, 10.036], [2.364, 9.515, 6.268], [7.235, 5.285, 6.397], [1.754, 6.962, 15.206], [2.652, 3.179, 10.457], [0.757, 7.716, 9.913], [1.932, 6.286, 13.773], [0.41, 3.898, 15.036], [4.112, 3.984, 8.459], [5.928, 7.349, 8.407], [10.37, 1.303, 6.059], [7.764, 5.917, 10.285], [3.682, 6.041, 13.607], [1.483, 3.366, 7.751], [7.891, 9.219, 11.678], [5.303, 9.663, 10.802], [1.088, 4.909, 13.932], [5.256, 2.502, 10.408], [8.346, 4.826, 5.28], [7.717, 9.793, 14.392], [3.392, 5.35, 22.909], [10.39, 0.099, 22.906], [8.53, 6.249, 20.972], [6.89, 7.877, 22.719], [2.958, 4.333, 20.006], [0.113, 4.395, 16.624], [2.038, 0.555, 18.26], [4.785, 6.635, 20.987], [6.134, 4.55, 20.152], [3.644, 7.442, 18.801], [10.392, 3.876, 24.295], [1.58, 1.442, 21.052], [8.64, 2.582, 24.666], [0.075, 5.111, 19.784], [1.641, 1.213, 23.189], [10.297, 8.821, 14.893], [5.14, 7.835, 24.674], [3.392, 3.874, 24.291], [4.042, 7.967, 15.69], [5.143, 1.212, 23.189], [9.008, 2.068, 18.642], [8.216, 4.851, 18.386], [7.109, 10.472, 19.105], [3.39, 2.623, 22.705], [8.8, 0.122, 17.976], [4.98, 1.455, 20.986], [1.645, 5.022, 24.726], [3.391, 0.096, 22.903], [8.641, 6.468, 23.206], [1.64, 2.582, 24.659], [4.106, 3.447, 15.875], [4.343, 5.599, 19.312], [8.641, 10.279, 24.723], [10.392, 5.352, 22.913], [3.54, 8.236, 20.673], [10.39, 9.132, 24.301], [2.286, 7.322, 17.102], [5.489, 5.36, 17.715], [5.141, 2.581, 24.661], [10.384, 2.627, 22.708], [5.086, 0.287, 19.322], [5.142, 5.021, 24.724], [10.129, 1.888, 20.314], [10.382, 7.879, 22.72], [8.638, 7.836, 24.681], [8.711, 0.67, 21.096], [6.89, 2.625, 22.706], [7.052, 3.7, 15.2], [8.64, 1.215, 23.191], [7.514, 9.497, 20.915], [5.143, 6.464, 23.202], [6.892, 3.874, 24.294], [3.051, 1.038, 16.403], [0.143, 0.121, 18.854], [8.406, 6.766, 14.661], [3.229, 2.478, 20.6], [3.391, 9.13, 24.298], [6.893, 5.35, 22.911], [1.642, 10.277, 24.72], [10.428, 7.111, 20.089], [5.14, 10.277, 24.72], [1.638, 7.836, 24.673], [8.643, 5.023, 24.727], [7.786, 5.054, 13.802], [1.215, 4.456, 18.361], [6.891, 9.13, 24.3], [1.714, 7.254, 20.956], [1.641, 6.465, 23.203], [6.892, 0.097, 22.906], [3.389, 7.875, 22.717], [8.616, 1.129, 16.26], [6.928, 1.473, 12.382], [6.115, 5.076, 12.81], [5.445, 9.267, 20.634], [9.348, 3.556, 14.621], [7.89, 4.759, 20.103], [3.878, 10.003, 15.907], [8.419, 1.423, 14.047], [2.801, 5.393, 17.632], [5.706, 5.84, 15.274], [5.002, 10.037, 17.279], [3.978, 3.452, 13.117], [6.354, 2.896, 17.427], [2.27, 10.378, 14.166], [3.03, 2.021, 14.27], [8.935, 8.57, 19.996], [3.723, 1.74, 18.773], [8.716, 3.392, 20.813], [8.679, 8.504, 15.182], [6.162, 9.71, 12.643], [1.299, 2.612, 15.172], [1.207, 2.512, 18.796], [8.574, 3.2, 16.873], [8.486, 8.808, 16.943], [5.627, 7.918, 13.59], [5.588, 4.126, 16.399], [0.673, 7.187, 18.241]]}, "structure_after_r2SCAN": {"cell_angstrom": [10.5, 10.5, 30.0], "elements": "O Si Si Si O O O Si O O O Si Si O Si O Si Si Si O Si O O Si O O O Si Si O O O O O Si O O Si O O Si O O O O Si O O Si O O O O Si O Si O O O Si Si O O Si O O O O O O O O O O O O O O O Hf O O O Hf O O O Hf O O Hf O Hf O O O O Hf O O O Hf O O Hf O O Hf Hf Hf O O O Hf O Hf O O O O O Hf Hf Hf Hf O O O Hf Hf O O Hf O O O Hf Hf Hf O Hf O O O O O O O Mo Mo Tm O O O O O O Tm O O O Mo Tm O O Tm O O Mo O", "tags": "00111100000110111001000110100110001110100111110011010100111110001101111012212111111212121221211121122221122121122121221212122111122212221121222111111111111111111111111111", "positions_angstrom": [[3.377, 3.662, 5.951], [4.443, 4.417, 6.935], [7.391, 6.872, 8.97], [4.54, 4.994, 12.469], [3.092, 10.244, 19.405], [1.526, 7.119, 12.314], [4.053, 10.207, 8.399], [3.452, 9.07, 7.396], [10.32, 10.194, 5.764], [0.429, 7.787, 7.048], [9.6, 4.135, 7.262], [1.07, 0.228, 13.062], [3.917, 9.882, 10.045], [0.727, 4.237, 5.307], [8.554, 4.508, 10.55], [2.213, 9.602, 16.886], [1.521, 8.296, 11.163], [1.226, 7.245, 8.396], [0.24, 4.218, 8.381], [4.783, 0.368, 14.394], [5.361, 7.169, 6.879], [0.87, 9.965, 8.219], [9.397, 2.346, 5.274], [7.956, 9.721, 10.115], [0.762, 1.524, 9.89], [4.699, 8.564, 6.492], [7.074, 0.632, 9.814], [9.644, 3.925, 5.675], [10.428, 0.563, 8.894], [2.991, 8.666, 10.644], [9.399, 10.352, 9.818], [4.219, 6.012, 6.812], [7.773, 5.666, 7.906], [6.551, 6.678, 5.887], [2.055, 1.78, 10.776], [7.652, 3.217, 10.205], [9.972, 4.158, 9.814], [0.819, 9.331, 6.719], [4.261, 5.106, 10.882], [2.749, 7.837, 8.234], [1.814, 3.294, 6.154], [7.994, 8.375, 9.152], [1.72, 1.66, 12.379], [10.149, 0.786, 13.49], [8.749, 4.544, 12.171], [4.813, 7.18, 14.485], [6.019, 4.172, 6.542], [0.948, 5.666, 8.492], [6.723, 1.977, 10.669], [3.212, 0.718, 10.585], [9.992, 1.498, 7.641], [0.918, 9.604, 11.906], [1.41, 1.772, 5.743], [4.112, 3.706, 10.029], [2.364, 9.515, 6.268], [7.235, 5.285, 6.397], [1.704, 7.118, 15.09], [2.624, 3.235, 10.454], [0.699, 7.766, 9.874], [1.914, 6.408, 13.687], [0.415, 4.047, 14.987], [4.112, 3.984, 8.459], [5.928, 7.349, 8.407], [10.37, 1.303, 6.059], [7.821, 5.966, 10.274], [3.664, 6.235, 13.494], [1.483, 3.366, 7.751], [7.872, 9.271, 11.635], [5.286, 9.62, 10.759], [1.162, 4.984, 13.867], [5.22, 2.583, 10.414], [8.346, 4.826, 5.28], [7.752, 10.008, 14.27], [3.363, 5.645, 22.7], [10.362, 0.394, 22.697], [8.483, 6.524, 20.788], [6.862, 8.172, 22.51], [2.941, 4.603, 19.836], [0.126, 4.611, 16.539], [2.017, 0.814, 18.056], [4.768, 6.927, 20.801], [6.093, 4.819, 20.003], [3.628, 7.714, 18.618], [10.363, 4.171, 24.086], [1.564, 1.693, 20.872], [8.611, 2.877, 24.457], [0.034, 5.357, 19.678], [1.612, 1.508, 22.98], [10.31, 8.927, 14.567], [5.112, 8.13, 24.465], [3.363, 4.17, 24.083], [3.995, 8.14, 15.569], [5.114, 1.507, 22.98], [9.015, 2.307, 18.46], [8.176, 5.108, 18.231], [7.092, 10.738, 18.906], [3.361, 2.918, 22.496], [8.787, 0.35, 17.792], [4.946, 1.723, 20.785], [1.616, 5.317, 24.517], [3.362, 0.392, 22.694], [8.612, 6.763, 22.997], [1.612, 2.877, 24.45], [4.016, 3.651, 15.8], [4.322, 5.869, 19.134], [8.613, 10.574, 24.514], [10.363, 5.647, 22.704], [3.519, 8.526, 20.465], [10.362, 9.427, 24.092], [2.242, 7.566, 16.957], [5.468, 5.545, 17.564], [5.112, 2.876, 24.452], [10.355, 2.922, 22.499], [5.068, 0.563, 19.097], [5.113, 5.316, 24.515], [10.119, 2.132, 20.122], [10.354, 8.174, 22.511], [8.61, 8.131, 24.472], [8.696, 0.918, 20.901], [6.861, 2.92, 22.497], [6.991, 3.862, 15.033], [8.612, 1.51, 22.982], [7.474, 9.769, 20.708], [5.115, 6.759, 22.993], [6.864, 4.169, 24.085], [3.069, 1.25, 16.25], [0.131, 0.381, 18.678], [8.367, 6.937, 14.511], [3.2, 2.732, 20.391], [3.363, 9.425, 24.089], [6.864, 5.645, 22.702], [1.614, 10.572, 24.511], [10.386, 7.361, 19.925], [5.111, 10.572, 24.512], [1.61, 8.131, 24.464], [8.614, 5.318, 24.518], [7.715, 5.228, 13.682], [1.214, 4.734, 18.267], [6.863, 9.425, 24.091], [1.689, 7.512, 20.765], [1.613, 6.76, 22.994], [6.863, 0.392, 22.697], [3.36, 8.17, 22.508], [8.546, 1.371, 16.112], [6.929, 1.601, 12.271], [6.083, 5.348, 12.653], [5.41, 9.544, 20.421], [9.349, 3.754, 14.584], [7.847, 5.01, 19.945], [3.84, 10.19, 15.73], [8.432, 1.678, 13.908], [2.788, 5.652, 17.485], [5.673, 5.99, 15.143], [4.966, 10.206, 17.108], [4.033, 3.638, 13.076], [6.316, 3.061, 17.277], [2.262, 10.459, 14.135], [3.006, 2.207, 14.183], [8.893, 8.837, 19.798], [3.705, 2.003, 18.566], [8.653, 3.613, 20.608], [8.707, 8.679, 14.988], [6.156, 9.886, 12.585], [1.248, 2.72, 15.148], [1.213, 2.783, 18.663], [8.539, 3.446, 16.738], [8.632, 9.032, 16.754], [5.64, 8.106, 13.553], [5.534, 4.294, 16.263], [0.628, 7.397, 18.088]]}, "notes_on_the_results": {"known_limit": "Where our DFT code holds a lanthanide's 4f shell in the core, it uses pslibrary's PAW files with an added f projector. That projector was set by agreement with VASP, so a repeat in VASP isn't wholly independent. "}, "run_times": ["melt and quench of 2 cells with the learned potential PET-MAD, 64 runs (170 atoms): 2,460 to 6,256 s each on 4 vCPUs (AMD EPYC, Intel Xeon).", "r²SCAN relaxation in our DFT code, 127 runs (170 atoms): 142 to 1,276 s each on 16 vCPUs (AMD EPYC, Intel Xeon).", "HSE06 single point in our DFT code, 4 runs (170 atoms): 620 to 1,234 s each on 16 vCPUs (AMD EPYC, Intel Xeon)."]}